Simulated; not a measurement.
{"formula": "TiP2S6", "space_group": "R3", "property": "effective masses", "method": {"name": "r²SCAN+rVV10 without spin–orbit coupling or phonons, as the bare bands' conductivity masses, averaged over each edge's carriers at 300 K", "program": "The DFT code and BoltzTraP2 26.3.1"}, "notes": ["A carrier's mass is the harmonic mean over directions.", "The distance to the next band is the least at one k-point, among the states within 0.1 eV of the edge.", "Coordinates of k are in the reciprocal axes of the conventional cell.", "The remaining notes are on the crystal's structure and ground state.", "The gap in r²SCAN+rVV10 is typically 20 to 30% too narrow, by our tests."], "caution": "Some of these results are doubtful; see the notes after them.", "structure": {"cell": {"a": 6.004, "c": 19.084}, "sites": [["Ti", "3a", 0, 0, 0], ["P", "3a", 0, 0, 0.2764], ["P", "3a", 0, 0, 0.3897], ["S", "9b", 0.0105, 0.3701, 0.7501], ["S", "9b", 0.0117, 0.6396, 0.5829]], "relaxed_in": "r²SCAN+rVV10", "starting_structure": "a calculated one from the Alexandria database"}, "values": {"electron_mass_mₑ": 3.1, "electron_masses_by_direction_mₑ": {"in the ab plane": 3.2, "along c": 2.9}, "electron_density_of_states_mass_mₑ": 8.9, "effective_density_of_conduction_states_at_300_K_per_cm3": 6.7e+20, "conduction_bottom_at": "near k = (0.49, −0.23, 0.11)", "distance_to_the_next_conduction_band_eV": 0.08, "hole_mass_mₑ": 1.5, "hole_masses_by_direction_mₑ": {"in the ab plane": 1.1, "along c": 7.6}, "hole_density_of_states_mass_mₑ": 5.3, "effective_density_of_valence_states_at_300_K_per_cm3": 3.1e+20, "valence_top_at": "near k = (0.61, −0.32, 0.93)", "distance_to_the_next_valence_band_eV": 0.36}, "ground_state": {"method": "r²SCAN+rVV10", "program": "dft", "energy_above_hull_meV_per_atom": 0, "magnetic_order": "none"}, "notes_on_the_results": {"on_the_method": {"known_error": "We have no test on bands as narrow as its electrons', whose masses depend strongly on the functional, and whose real carriers often hop as small polarons, while in our tests the holes' masses of nine semiconductors were 13% off HSE06's."}}, "run_times": {"this_property": ["r²SCAN+rVV10 single point with band energies, 2 runs (9 atoms, 4×4×4 k-mesh): 8 s (bands at 2 k-points) and 13 s (bands at 43 k-points) on 4 vCPUs (AMD EPYC).", "r²SCAN+rVV10 single point with band energies, 4 runs (9 atoms, 4×4×4 k-mesh): from 9 s (bands at 269 k-points) to 9 s (bands at 320 k-points) on 16 vCPUs (AMD EPYC), summing to 36 s.", "BoltzTraP2, band interpolation and Boltzmann transport (9 atoms, 5 bands, 531 irreducible k-points): 6 s on 4 vCPUs (Intel Xeon).", "Together these used 11 vCPU-minutes."]}}